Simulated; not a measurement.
{"formula": "Ba2Zn3In4Ga", "space_group": "P-4m2", "property": "relaxed structure and formation energy", "method": {"name": "r²SCAN", "program": "dft", "known_error": "On alloys and other crystals with few anions or none in our tests, it missed measured formation enthalpies by 0.05 eV per atom and volumes by 1.5% on average. Its competing phases and elements may have used any of our builds. Put on one zero, their energies agreed within 0.13 meV per atom in nine of ten, but about one magnetic run in fifty ended in another state."}, "notes": ["A learned potential took the relaxation's first steps, and DFT finished it. No distortion of lower symmetry was looked for, except any that an order of spins or orbitals brings, so the crystal may be unstable against one.", "The hull is built from a list of measured and predicted phases of these elements, in the same method. Most of those were relaxed by a learned potential and then loosely by DFT, which in a few left the potential's cell as it was.", "The states at the Fermi level are averaged over about 0.1 eV.", "A label such as Zn1 counts that element's sites, in the structure's order.", "Our list of phases has no other structure of this formula, so none was compared."], "values": {"formation_energy_eV_per_atom": -0.423, "energy_above_hull_meV_per_atom": 38, "cohesive_energy_eV_per_atom": 2.52, "band_gap_eV": 0.0, "states_at_fermi_level_per_eV_per_atom": 0.34, "unenhanced_sommerfeld_coefficient_mJ_per_K2_per_mol_of_atoms": 0.81, "density_g_per_cm3": 6.48, "volume_Å3_per_atom": 25.63, "magnetic_order": "none", "dimensions_of_bonding": 3, "is_polar": false, "nearest_neighbours_Å": {"Zn–In": 2.73, "In–Ga": 2.78, "Ba–In": 3.59}, "neighbours": {"Ba": "8 In (4 at 3.59 and 4 at 3.79 Å), 6 Zn (4 at 3.61 and 2 at 3.67 Å) and 2 Ga at 3.67 Å", "Zn1": "4 In at 2.78 Å, 4 Ga at 3.33 Å and 4 Ba at 3.67 Å", "Zn2": "5 In (1 at 2.73 and 4 at 2.83 Å) and 4 Ba at 3.61 Å", "In1 and In2": "4 Zn at 2.83 Å, 4 In at 3.33 Å and 4 Ba at 3.79 Å [distorted cuboctahedron]", "In3": "3 Zn (1 at 2.73 and 2 at 2.78 Å), 2 Ga at 2.78 Å and 4 Ba at 3.59 Å", "Ga": "4 In at 2.78 Å, 4 Zn at 3.33 Å and 4 Ba at 3.67 Å"}, "lowest_mixture_of_other_formulas": [{"formula": "BaZnIn3", "space_group": "I4mm", "share_of_atoms": 0.417, "formation_energy_eV_per_atom": -0.479, "structure_is_from": "the Materials Project"}, {"formula": "BaZn13", "space_group": "Fm-3c", "share_of_atoms": 0.233, "formation_energy_eV_per_atom": -0.216, "structure_is_from": "the Materials Project"}, {"formula": "BaIn2", "space_group": "Imma", "share_of_atoms": 0.225, "formation_energy_eV_per_atom": -0.655, "structure_is_from": "the Materials Project"}, {"formula": "BaGa4", "space_group": "I4/mmm", "share_of_atoms": 0.125, "formation_energy_eV_per_atom": -0.509, "structure_is_from": "the Materials Project"}], "energy_above_that_mixture_meV_per_atom": 38}, "structure": {"cell": {"a": 4.711, "c": 11.551}, "sites": [["Ba", "2g", 0, 0.5, 0.2435], ["Zn", "1a", 0, 0, 0], ["Zn", "2g", 0, 0.5, 0.6355], ["In", "1c", 0.5, 0.5, 0.5], ["In", "1d", 0, 0, 0.5], ["In", "2g", 0, 0.5, 0.8716], ["Ga", "1b", 0.5, 0.5, 0]], "relaxed_in": "r²SCAN", "before_relaxation": {"source": "a calculated one from the Alexandria database", "space_group": "P-4m2", "cell": {"a": 4.764, "c": 11.638}, "sites": [["Ba", "2g", 0, 0.5, 0.2439], ["Zn", "1a", 0, 0, 0], ["Zn", "2g", 0, 0.5, 0.636], ["In", "1c", 0.5, 0.5, 0.5], ["In", "1d", 0, 0, 0.5], ["In", "2g", 0, 0.5, 0.8709], ["Ga", "1b", 0.5, 0.5, 0]]}}, "notes_on_the_results": {"notes": ["The formation energy is relative to bcc Ba, hcp Zn, tetragonal In and α-Ga.", "No lower state came from starting with parallel spins."]}, "run_times": {"relaxation_and_ground_state": ["The learned potential PET-MAD, first guess at the structure, which DFT may not use (10 atoms): 16 s on 4 vCPUs (AMD EPYC).", "r²SCAN single point, 5 runs (10 atoms): from 17 s (128 k-points, light settings) to 28 s (128 k-points, spin-polarised, light settings) on 4 vCPUs (AMD EPYC), summing to 1.9 min.", "r²SCAN relaxation (10 atoms, 144 k-points, 4 steps): 22 s on 4 vCPUs (AMD EPYC).", "r²SCAN single point with band energies (10 atoms, 196 k-points, bands at 101 k-points): 15 s on 16 vCPUs (AMD EPYC).", "Together these used 14 vCPU-minutes."]}}